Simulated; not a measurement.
{"formula": "NaLi3GeO4", "space_group": "I4_1/a", "property": "lattice thermal conductivity", "of": {"temperature_K": 600}, "method": {"name": "the phonons' Boltzmann equation with three-phonon, four-phonon and isotope scattering, and wave-like tunnelling between branches, on forces from r²SCAN", "program": "The DFT code, phono3py 4.13 and FourPhonon 1.3, with our own scripts for the force constants", "known_error": "In our tests near 300 K, some in PBEsol, crystals that were too anharmonic for this method or had imaginary modes came out at 0.3 to 4 times the measured value."}, "notes": ["Wavevectors q are in the reciprocal axes of the conventional cell.", "The remaining notes are on the crystal's structure and ground state.", "The gap in r²SCAN is typically 20 to 30% too narrow, by our tests."], "caution": "Some of these results are doubtful; see the notes after them.", "values": {"conductivity_W_per_m_K": null}, "structure": {"origin_choice": 2, "cell": {"a": 11.02, "c": 12.715}, "sites": [["Na", "16f", 0.227, 0.011, 0.408], ["Li", "16f", 0.0089, 0.1053, 0.3186], ["Li", "16f", 0.0219, 0.0933, 0.0563], ["Li", "16f", 0.0285, 0.0873, 0.5635], ["Ge", "16f", 0.0333, 0.0743, 0.8072], ["O", "16f", 0.0529, 0.4022, 0.9215], ["O", "16f", 0.0608, 0.421, 0.6955], ["O", "16f", 0.082, 0.4218, 0.1842], ["O", "16f", 0.0861, 0.4147, 0.4483]], "relaxed_in": "r²SCAN", "starting_structure": "a measured one from the Crystallography Open Database"}, "ground_state": {"method": "r²SCAN", "program": "dft", "energy_above_hull_meV_per_atom": 0, "magnetic_order": "none"}, "notes_on_the_results": {"notes": ["The conductivity isn't settled, since at 600 K the calculated widths of its phonons are on average 10.6% of their frequencies, and we trust this perturbation theory only up to 8%. The fitted force constants give no imaginary phonon.", "The solution itself came to 1.41 W/(m K), as a mean over directions. That and the figures below may be far off, and count as no values. In our tests, crystals that were too anharmonic mostly came out at 0.4 to 0.9 times their measured conductivities, but CuI at 4 times. The force constants were fitted to the forces in 36 randomly displaced supercells, with Born charges found by perturbation theory with r²SCAN.", "By direction, the solution came to 1.36 W/(m K) in the plane of a and b, and 1.51 along c.", "The heat capacity is 3.54 MJ/(m³ K). In displacements as large as classical thermal motion's, the cubic forces are 28% of the harmonic ones. The strongest bonds set that figure, which says little of a loosely held atom. Over all the modes, most of which carry little heat, the phonons' widths are on average 10.6% of their frequencies. Four-phonon collisions make 18% of the scattering of those that carry the heat.", "Half of the heat is carried by phonons below 50 cm⁻¹, and nine tenths below 132, in a spectrum that reaches 829 and whose widest gap runs from 602 to 718. Half is carried by free paths of over 7.7 nm, in modes that hold 0.23% of the heat capacity. Half is carried by phonons that are faster than 3.3 km/s, and half by those that live longer than 2.0 ps. These medians follow whichever modes still carry the heat, so more scattering can raise them.", "By frequency, in steps of 50 cm⁻¹ from zero, the shares of the heat are 50, 34, 8, 2, 1 and 1%, with 5% above 300. By branch, counted from the lowest at each wavevector, the first 6 carry 25, 40, 12, 2, 2 and 1%, and the other 210 together 19%.", "These are the 8 modes with the largest shares of the heat on this mesh of 150 wavevectors, each with its number of equivalent wavevectors, its frequency, speed and lifetime, and their joint share: branch 2 at q = (1/5, 0, 1/3), ×8, 38 cm⁻¹, 3.6 km/s, 6.5 ps, 8.7%; branch 2 at q = (1/5, 0, 0), ×4, 25 cm⁻¹, 4.2 km/s, 9.4 ps, 7.3%; branch 1 at q = (1/5, 0, 0), ×4, 19 cm⁻¹, 3.1 km/s, 14 ps, 5.7%; branch 2 at q = (1/5, 1/5, 1/3), ×8, 47 cm⁻¹, 3.7 km/s, 3.3 ps, 4.0%; branch 3 at q = (1/5, 0, 0), ×4, 35 cm⁻¹, 5.7 km/s, 2.6 ps, 3.8%; branch 1 at q = (1/5, 0, 1/3), ×8, 37 cm⁻¹, 3.5 km/s, 2.9 ps, 3.6%; branch 2 at q = (0, 0, 1/3), ×2, 28 cm⁻¹, 3.3 km/s, 8.8 ps, 3.3%; branch 1 at q = (0, 0, 1/3), ×2, 28 cm⁻¹, 3.3 km/s, 8.8 ps, 3.3%. The modes nearest Γ also stand for the longer waves that the mesh misses, so their shares, and those of the lowest frequencies, depend on the mesh. The four-phonon rates are sampled at random, so the lifetime and share of a mode that is scattered mostly that way can be far off.", "It would be 9% higher without four-phonon scattering, the same with one isotope of each element, and the same by relaxation times. Tunnelling between modes gives 65% of it, or 0.92 W/(m K), which is left out of the shares of the heat above. Our own correction for the longest sound waves, which phono3py's mesh samples poorly, gives 7% of the conductivity. In grains of 100 nm, whose walls scatter every phonon, it is 1.35 W/(m K), or 96% as much. That includes 0.92 W/(m K) of tunnelling, which was calculated again with the walls' scattering added to the modes' widths. Of the heat in those grains, tunnelling aside, half is carried below 54 cm⁻¹ and nine tenths below 145, and the lowest three branches carry 73%. With tunnelling, the conductivity within such a grain is 1.30 W/(m K) along a, 1.30 along b and 1.44 along c. Tunnelling isn't calculated again for the mean values without four-phonon scattering and with one isotope of each element, but is held at 0.92 W/(m K).", "By the fitted force constants, the lowest optical mode at Γ is 65 cm⁻¹, with 82% of its kinetic energy on Na; and the lowest mode of the waves that double the cell, at q = (1/2, 1/2, 0), is 59 cm⁻¹, moving the atoms mostly along c, with 46% of its kinetic energy on Na, 25% on Ge and 22% on O. A mode can be low because its atoms are heavy, so these shares needn't show which atom is held most loosely.", "At 600 K its phonons are strongly damped. Heat then also shifts their frequencies, which is left out, and can change the value by a third or more.", "A separate calculation of its harmonic spectrum, by frozen waves, found no imaginary mode at its own wavevectors."]}, "run_times": {"this_property": ["Drawing of randomly displaced supercells: 14 s on 4 vCPUs (AMD EPYC).", "r²SCAN single point, 40 runs: from 20 s (216 atoms, 2 k-points) to 2.0 min (360 atoms, 2 k-points) on 16 vCPUs (Intel Xeon), summing to 40 min.", "r²SCAN DFPT permittivity and Born charges with their ground state (72 atoms, 16 k-points, further k-points of its own for the field's response): 59 s on 16 vCPUs (Intel Xeon).", "phono3py and FourPhonon, phonon Boltzmann transport with three-phonon scattering and randomly sampled four-phonon processes, after a fit of force constants to given forces (72 atoms, 150 three-phonon q-points): 39 min on 16 vCPUs (AMD EPYC).", "Together these used 21 vCPU-hours."]}}